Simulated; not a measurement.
{"formula": "Mg2RuAl3", "space_group": "P6_3/mmc", "property": "Bader charges", "method": {"name": "r²SCAN, with Bader's analysis of the density", "program": "our DFT code", "known_error": "In our tests on over 100 crystals, our DFT code's and VASP's mean charges of an element differed by 0.01 e in the median, and by about 0.3 e at most, in perchlorates, where our DFT code's match a calculation with all the electrons."}, "notes": ["A Bader charge is not an oxidation state: in a salt it's usually smaller, and in an alloy it also counts how the atoms share the space.", "Our own script averages the atoms' charges, and gives any maximum of the density on a bond between two like atoms of a non-metal or metalloid to those atoms.", "Electrons between the atoms, as in an electride, count as an atom's unless the density has a maximum there."], "structure": {"cell": {"a": 5.264, "c": 8.359}, "sites": [["Mg", "4f", "1/3", "2/3", 0.0521], ["Ru", "2a", 0, 0, 0], ["Al", "6h", 0.8359, 0.6718, 0.25]], "relaxed_in": "r²SCAN", "starting_structure": "a calculated one from the Alexandria database"}, "values": {"mean_charges_e": {"Mg": 1.58, "Ru": -4.45, "Al": 0.43}, "mean_basin_volumes_Å3": {"Mg": 6.3, "Ru": 40.1, "Al": 15.9}}, "ground_state": {"method": "r²SCAN", "program": "our DFT code", "energy_above_hull_meV_per_atom": 83, "magnetic_order": "none"}, "run_times": {"this_property": ["Our DFT code, r²SCAN single point with Bader charges (12 atoms, 600 k-points): 34 s on 4 vCPUs (AMD EPYC)."]}}